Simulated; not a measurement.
{"formula": "SmAgSi", "space_group": "P-62m", "property": "surface energy and work function", "of": {"face": "(0 0 0 1)", "terminations": ["Sm3Si, with Ag3Si2 at 2.13 Å beneath it as cut", "Ag3Si2, with Sm3Si at 2.13 Å beneath it as cut"]}, "method": {"name": "r²SCAN on a slab", "program": "our DFT code", "known_error": "In our r²SCAN tests, work functions were 0.2 eV too low on average and up to 0.7 (37 faces of 16 crystals), and five elements' mean surface energies within 21% of measurement; compounds' are untested."}, "notes": ["The surface stress is rough: in our test on one face of a metal, it went from 0.8 to 1.9 N/m with the mesh and the thickness.", "The cut breaks 20.4 Sm–Ag (3.20 to 3.35 Å), 13.6 Sm–Si (3.02 Å) and 6.8 Ag–Si (2.77 Å) bonds per nm², for the two new faces together.", "The slab's two sides differ, so its energy and stress are their means, and any pair of numbers is in the order of the terminations.", "The slab is bare and stoichiometric. A learned potential (PET-OMat) chose its cut and starting positions, from which r²SCAN relaxed it, with its middle held. A reconstruction may have been missed, and no other thickness was tried.", "The remaining notes are on the crystal's structure and ground state.", "Sm is calculated as trivalent, with its 4f electrons held in the core, so their moment and levels are left out. Its PAW file is pslibrary's, regenerated with an added f projector that was set by agreement with VASP."], "values": {"mean_surface_energy_J_per_m2": 1.65, "work_function_eV": [3.42, 4.76], "mean_tensile_surface_stress_averaged_over_directions_N_per_m": 1.1, "outer_atoms_move_out_from_slab_middle_A": [{"Sm": -0.06, "Si": 0.03}, {"Ag": -0.15, "Si": -0.07}]}, "structure": {"cell": {"a": 7.14, "c": 4.259}, "sites": [["Sm", "3f", 0.4163, 0, 0], ["Ag", "3g", 0.7516, 0, 0.5], ["Si", "1a", 0, 0, 0], ["Si", "2d", "1/3", "2/3", 0.5]], "relaxed_in": "r²SCAN", "starting_structure": "a calculated one from the Materials Project", "slab": {"atoms": 27, "thickness_A": 12.8, "surface_cell": {"a": 7.14, "b": 7.14, "gamma": 120.0}}}, "ground_state": {"method": "r²SCAN", "program": "our DFT code", "energy_above_hull_meV_per_atom": 0, "magnetic_order_without_4f_moments": "none"}, "run_times": {"this_property": ["The learned potential PET-OMat, first guess at the structure, which DFT may not use (9 atoms): 12 s on 4 vCPUs (AMD EPYC).", "The learned potential PET-OMat, screening and relaxations of candidate slabs, 3 runs (at most 112 atoms): from 26 s (1 face) to 3.8 min (11 faces) on 16 vCPUs, summing to 5.2 min.", "Our DFT code, r²SCAN relaxation in a fixed cell, 5 runs (cell with vacuum): from 45 s (27 atoms, 36 k-points, 5 steps) to 4.1 min (54 atoms, 30 k-points, 5 steps) on 16 vCPUs, summing to 9.1 min.", "Our DFT code, r²SCAN single point, 6 runs: from 28 s (27 atoms, 64 k-points, cell with vacuum) to 3.8 min (54 atoms, 56 k-points, cell with vacuum) on 16 vCPUs (Intel Xeon), summing to 12 min.", "Our DFT code, r²SCAN single point, 3 runs (9 atoms): from 38 s (1,024 k-points) to 2.4 min (1,176 k-points) on 4 vCPUs (Intel Xeon), summing to 5.2 min.", "Together these used 7.5 vCPU-hours.", "These runs were for 5 cuts of its faces together."]}}